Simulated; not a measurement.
{"formula": "Sr2LaTaO6", "space_group": "C2/m", "property": "phonon spectrum", "method": {"name": "harmonic phonons by finite displacements in r²SCAN", "program": "Our DFT code for the forces and phonopy 4.13 for the dynamical matrices, with our own scripts for the force constants, their interpolation and the sums", "known_error": "In our tests of r²SCAN, 11 of 136 crystals with a measured structure had an imaginary mode, and in 7 crystals whose lowest mode was at 20i to 73i cm⁻¹, VASP's lay within 9 cm⁻¹ of it. Those tests had phonopy's usual interpolation, and not this one, which hasn't been tested against measurement. It's least sure for the softest sound waves, which it can make too stiff or too soft, above all in layers, chains or molecules."}, "notes": ["The force constants are from frozen waves at 6 distinct wavevectors, on a superlattice that is at least 11 Å across.", "The LO–TO splitting is from Born charges and ε∞ found by perturbation theory in our DFT code with r²SCAN.", "The zone's boundary is listed only where a wave doubles the cell.", "A negative frequency is an imaginary one.", "Wavevectors q are in the reciprocal axes of the conventional cell.", "The values leave out spin–orbit coupling.", "The remaining notes are on the crystal's structure and ground state.", "In a wide-gap oxide of Ti, V, Nb, Ta, Mo or W, the gap in r²SCAN is typically 0 to 15% below the measured edge of absorption, by our tests."], "caution": "Some of these results are doubtful; see the notes after them.", "values": {"has_imaginary_modes": true, "most_imaginary_frequency_cm-1": -83, "most_imaginary_at": "q = (1, 0, 0)", "highest_frequency_cm-1": 779, "optical_frequencies_at_gamma_cm-1": [48, 78, 122, 132, 134, 144, 151, 154, 158, 178, 180, 191, 228, 263, 267, 274, 287, 310, 387, 389, 418, 452, 473, 504, 524, 545, 779], "frequencies_at_zone_boundary_cm-1": {"q = (1, 0, 0)": [-83, 46, 63, 85, 96, 108, 117, 120, 134, 139, 150, 159, 162, 204, 213, 246, 248, 288, 314, 343, 345, 386, 416, 443, 449, 474, 516, 545, 652, 774], "q = (1, 0, 1/2)": [-46, 62, 69, 81, 85, 97, 105, 108, 158, 164, 169, 182, 184, 187, 197, 236, 260, 270, 302, 304, 365, 389, 426, 427, 487, 496, 515, 527, 689, 765], "q = (0, 0, 1/2)": [-36, 37, 69, 84, 99, 103, 114, 119, 145, 152, 160, 161, 186, 199, 202, 234, 252, 277, 284, 305, 368, 372, 420, 434, 494, 494, 525, 530, 686, 766], "q = (1/2, 1/2, 0)": [16, 58, 75, 78, 104, 107, 133, 141, 148, 157, 164, 170, 193, 195, 210, 239, 251, 290, 302, 331, 358, 390, 394, 416, 475, 506, 510, 545, 688, 763], "q = (1/2, 1/2, 1/2)": [54, 62, 83, 87, 97, 107, 107, 112, 140, 157, 160, 164, 193, 202, 209, 239, 253, 268, 313, 328, 353, 376, 402, 431, 462, 483, 491, 536, 683, 765]}, "dispersion_cm-1": {"(ζ, 0, 0)": {"ζ = 0": [0, 0, 0, 48, 78, 122, 134, 134, 151, 154, 157, 177, 180, 191, 193, 228, 263, 274, 287, 308, 387, 389, 389, 418, 473, 503, 524, 545, 647, 779], "ζ = 1/2*": [-65, 49, 62, 79, 95, 116, 124, 128, 143, 148, 150, 157, 164, 202, 207, 250, 267, 267, 279, 328, 373, 394, 406, 423, 479, 492, 511, 545, 655, 778], "ζ = 1": [-83, 46, 63, 85, 96, 108, 117, 120, 134, 139, 150, 159, 162, 204, 213, 246, 248, 288, 314, 343, 345, 386, 416, 443, 449, 474, 516, 545, 652, 774]}, "(0, ζ, 0)": {"ζ = 0": [0, 0, 0, 78, 97, 122, 132, 134, 144, 154, 158, 161, 178, 180, 198, 251, 267, 274, 287, 310, 349, 387, 389, 418, 452, 504, 524, 545, 677, 779], "ζ = 1/2*": [48, 64, 74, 80, 99, 107, 116, 133, 142, 151, 174, 185, 187, 198, 221, 242, 251, 294, 299, 321, 342, 390, 405, 417, 455, 507, 510, 544, 687, 762], "ζ = 1": [-83, 46, 63, 85, 96, 108, 117, 120, 134, 139, 150, 159, 162, 204, 213, 246, 248, 288, 314, 343, 345, 386, 416, 443, 449, 474, 516, 545, 652, 774]}, "(0, 0, ζ)": {"ζ = 0": [0, 0, 0, 48, 78, 122, 134, 134, 149, 151, 154, 158, 180, 191, 194, 228, 263, 270, 287, 304, 387, 389, 399, 418, 473, 480, 524, 545, 674, 779], "ζ = 1/4*": [-29, 47, 64, 80, 92, 116, 119, 120, 128, 150, 160, 162, 170, 202, 203, 255, 257, 258, 273, 307, 380, 380, 410, 427, 482, 489, 522, 539, 679, 774], "ζ = 3/8*": [-37, 49, 66, 91, 101, 103, 112, 119, 138, 151, 154, 163, 181, 202, 203, 241, 254, 275, 275, 305, 372, 374, 417, 432, 490, 493, 524, 533, 684, 769], "ζ = 1/2": [-36, 37, 69, 84, 99, 103, 114, 119, 145, 152, 160, 161, 186, 199, 202, 234, 252, 277, 284, 305, 368, 372, 420, 434, 494, 494, 525, 530, 686, 766]}}, "density_of_states": {"bin_width_cm-1": 40, "percent_of_modes": [1, 8, 12, 12, 11, 6, 7, 6, 4, 5, 6, 3, 7, 4, 0, 0, 1, 2, 0, 3], "percent_imaginary": 1.2}, "mean_frequency_cm-1": null, "zero_point_energy_meV_per_atom": null, "vibrational_entropy_J_per_K_mol_atoms": null, "isochoric_heat_capacity_J_per_K_mol_atoms": null}, "structure": {"cell": {"a": 10.2, "b": 5.972, "c": 6.017, "beta": 124.05}, "sites": [["Sr", "4i", 0.2455, 0, 0.7243], ["La", "2a", 0, 0, 0], ["Ta", "2d", 0, 0.5, 0.5], ["O", "4i", 0.278, 0, 0.1702], ["O", "8j", 0.0625, 0.2662, 0.3388]], "relaxed_in": "r²SCAN", "starting_structure": "a calculated one from the Alexandria database"}, "ground_state": {"method": "r²SCAN", "program": "our DFT code", "energy_above_hull_meV_per_atom": 22, "magnetic_order": "none"}, "notes_on_the_results": {"notes": ["For the interpolation, each force constant, apart from the dipoles' part, which is summed by Ewald's method, is shared among its pair's periodic images, with weights that fall as the seventh power of their distance, and the shares are then adjusted to meet Born and Huang's conditions of rotational invariance and zero stress. That leaves the modes at the superlattice's own wavevectors as they were calculated.", "There are imaginary modes at 3 of the 6 wavevectors that were calculated. The lowest calculated mode is 83i cm⁻¹ at the zone-boundary point q = (1, 0, 0). It has 51% of its kinetic energy on O and 49% on Sr, and moves the atoms mostly along b. O moves furthest. So the crystal would distort at 0 K, unless zero-point motion prevents it. Heat can make such a structure stable, which harmonic phonons can't show.", "The optical frequencies at Γ are without the shift of the longitudinal modes, which takes none above the highest.", "The sums over the modes don't count as values, since they need every mode to be real. With every imaginary mode, which is 1.2% of all, taken as a real one of the same size, the sums over the zone give a mean frequency of 278 cm⁻¹, a zero-point energy of 51.7 meV per atom, and at 298 K an entropy of 26.4 and a heat capacity of 20.8 J/(K·mol of atoms). The lowest gap in the spectrum runs from 545 to 648 cm⁻¹.", "The dispersion's lines are in the reciprocal axes of the conventional cell, and run from Γ up to the wave that doubles the primitive cell. A point with * is interpolated, which is least sure for the lowest branches, and can make a real mode imaginary, or an imaginary one real. At ζ = 0 the longitudinal modes have their shift for that direction.", "The remaining notes are on the crystal's structure and ground state.", "Another structure of this formula, one built by analogy with a form of Sr₂NdTaO₆, in space group P2_1/c, lies 16 meV per atom below the crystal."]}, "run_times": {"this_property": ["Our DFT code, r²SCAN single point, 85 runs: from 11 s (10 atoms, 4×4×4 k-mesh) to 29 s (20 atoms, 32 k-points) on 4 vCPUs (AMD EPYC), summing to 29 min.", "Our DFT code, r²SCAN DFPT permittivity and Born charges with their ground state (10 atoms, 4×4×4 k-mesh, further k-points of its own for the field's response): 10 s on 16 vCPUs (Intel Xeon).", "phonopy, phonon spectrum and thermal properties from given force constants (10 atoms): 3 s on 4 vCPUs (AMD EPYC).", "phonopy, phonon spectrum and thermal properties from given force constants (10 atoms): 15 s on 1 vCPU (Intel Xeon).", "phonopy, phonon density of states from given force constants (10 atoms): 5 s on 1 vCPU (Intel Xeon).", "phonopy, phonon dispersion from given force constants (10 atoms): 1 s on 1 vCPU (Intel Xeon).", "Together these used 2.0 vCPU-hours."]}}